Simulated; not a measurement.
{"formula": "RbTaB2O6", "space_group": "Pmn2_1", "property": "effective masses", "method": {"name": "r²SCAN without spin–orbit coupling or phonons, as the bare bands' conductivity masses, averaged over each edge's carriers at 300 K", "program": "The DFT code and BoltzTraP2 26.3.1", "known_error": "In our tests against HSE06 with spin–orbit coupling, r²SCAN's mean masses were 8% off for the electrons of 12 semiconductors and 13% off for the holes of nine, which were mostly too light."}, "notes": ["A carrier's mass is the harmonic mean over directions.", "The distance to the next band is the least at one k-point, among the states within 0.1 eV of the edge.", "Spin–orbit coupling on its heavy atoms can change the masses markedly.", "Coordinates of k are in the reciprocal axes of the conventional cell.", "The remaining notes are on the crystal's structure and ground state.", "In a wide-gap oxide of Ti, V, Nb, Ta, Mo or W, the gap in r²SCAN is typically 0 to 15% below the measured edge of absorption, by our tests."], "structure": {"cell": {"a": 7.492, "b": 3.905, "c": 9.556}, "sites": [["Rb", "2a", 0, 0.0475, 0], ["Ta", "2a", 0, 0.3527, 0.3947], ["B", "4b", 0.1652, 0.5158, 0.682], ["O", "2a", 0, 0.545, 0.7492], ["O", "2a", 0, 0.8788, 0.3956], ["O", "4b", 0.1813, 0.3945, 0.55], ["O", "4b", 0.1906, 0.3779, 0.2553]], "relaxed_in": "r²SCAN", "starting_structure": "a calculated one from the Materials Project"}, "values": {"electron_mass_mₑ": 1.0, "electron_masses_by_direction_mₑ": {"along b": 0.59, "along c": 1.3, "along a": 2.0}, "electron_density_of_states_mass_mₑ": 1.1, "effective_density_of_conduction_states_at_300_K_per_cm3": 2.9e+19, "conduction_bottom_at": "Γ", "distance_to_the_next_conduction_band_eV": 0.27, "hole_mass_mₑ": 2.5, "hole_masses_by_direction_mₑ": {"along c": 1.8, "along a": 2.9, "along b": 3.4}, "hole_density_of_states_mass_mₑ": 6.8, "effective_density_of_valence_states_at_300_K_per_cm3": 4.5e+20, "valence_top_at": "zone-boundary point k = (0, 0.5, 0)", "distance_to_the_next_valence_band_eV": 0.0}, "ground_state": {"method": "r²SCAN", "program": "dft", "energy_above_hull_meV_per_atom": 0, "magnetic_order": "none"}, "run_times": {"this_property": ["r²SCAN single point with band energies, 6 runs (20 atoms, 36 k-points): from 13 s (bands at 46 k-points) to 25 s (bands at 167 k-points) on 16 vCPUs, summing to 1.8 min.", "r²SCAN single point with band energies (20 atoms, 36 k-points, bands at 1 k-point): 8 s on 4 vCPUs (AMD EPYC).", "BoltzTraP2, band interpolation and Boltzmann transport (20 atoms, 8 bands, 686 irreducible k-points): 19 s on 4 vCPUs (AMD EPYC).", "Together these used 31 vCPU-minutes."]}}